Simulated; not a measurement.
{"step": "SiH4* → SiH3* + H*", "covered_by": "Cl*, 10 in the cell, or 7.3 a nm²", "face": "C54-TiSi₂(111)", "about": "Part of a network of reactions for the thermal atomic layer deposition of TiSi2 on itself. The slab was cut from the crystal at rev-vdW-DF2's lattice (a = 4.805, b = 8.267, c = 8.541 Å), and is 6.9 Å thick, with its lowest 42% of atoms held and Si outermost. In rev-vdW-DF2 it had the lowest surface energy of 26 endings of 9 low-index faces that aren't polar, each in its smallest cell, at chemical potentials midway between those of the film's equilibria with its two neighbouring solids. In rev-vdW-DF2's tests of this slab with Cl, CO and an adatom, a finer k-mesh than the energies' moved an energy of adsorption by up to 0.01 eV (1.1%), a wider cell (where the site was the same) by 0.006 eV (0.5%), and more held layers by 0.04 eV (3.5%), where the percentages are of those energies' mean size. The film is taken to be this form of the crystal, though it may grow in another, or be amorphous.", "method": "Plane-wave PAW DFT in our DFT code. rev-vdW-DF2 made the structures and vibrations, from starts that learned potentials proposed, and r²SCAN+rVV10, optB88-vdW and RPBE are single points on those structures. optB88-vdW is close kin to rev-vdW-DF2, so their agreement shows little. RPBE has no dispersion, so it binds large fragments too weakly, to the slab and to each other. A star marks what is adsorbed. Energies are electronic, with no zero-point energy unless they say so. PET-MAD ran with D3 dispersion. The slab is Ti24Si48, with its lowest 30 atoms held, in a cell of 1.36 nm² by 22.5 Å, with a dipole correction. Its k-mesh is 2×2 shifted for structures and 3×3 for energies, which are extrapolated from a Gaussian smearing of 0.2 eV. Each energy had a search for lower electronic states. rev-vdW-DF2's also tested for a magnet, and the other methods have spin only where it found one. In a bond or a structure the slab's atoms are marked (s) and the layer's (l), and z is from the slab's highest atom under the layer alone. Atoms count as bonded within 1.22 times the sum of their covalent radii plus 0.1 Å, and hollows of different stacking aren't told apart. Wavenumbers are with the slab held still, so by the reduced mass the stretch of a bond to one of its atoms is too low, by up to about half where that atom is much the lighter. The layer is held still too, so the stretch of a heavy atom's bond to one of its light atoms can be several times too low. The layer's copies are spectators, and whatever the equation names is added to them. Every structure has that same count, which stay whole on the slab but are arranged anew, and its energy is taken against the layer alone, as its own search arranged it, which needn't be the lowest way. What is added can squeeze the spectators into the rest of a small cell, which can cost more than on a wide face at this coverage. Only a metal atom that is added, bare or in a complex, may bond to spectators, and not if one of its ligands is their like. Any other bond to one counts as another species, and so as another step. Whether such a layer would form, or last at a process's temperature, isn't tested here. Each reactant and product is at its lowest found, in a cell of its own with the whole layer. But SiH4* was sought by landing the free molecule, so a lower form may lie behind a barrier. A path may pass through such a form, and the values still count from the given one.", "the_layer_alone_in_rev-vdW-DF2": {"copies_by_their_bonds": {"Cl to 1 Si and 1 Ti": 5, "Cl to 1 Si": 4, "Cl to 1 Si and 2 Ti": 1}, "it_rebuilds_the_face": "It moves atoms of the slab by up to about 1.2 Å."}, "search": "The learned potential PET-MAD began 18 scans and 40 guesses with the bonds half made, tried tops in 64 further arrangements of the spectators, and refined the lowest. DFT tried 2 of its lowest paths, and a lower one may exist. Moves between sites, of the spectators too, are taken to be faster than the step.", "known_errors": ["Against 15 barriers of small molecules on Ru, Rh, Ir and NiAl, derived from measurements (three are those of functionals that match molecular beams, one of them RPBE), the mean absolute error was 0.41 eV (46% of the mean size) in rev-vdW-DF2, 0.50 (55%) in r²SCAN+rVV10, 0.35 (39%) in optB88-vdW and 0.16 (18%) in RPBE. On average rev-vdW-DF2 put the 7 from the gas 0.56 eV (77%) too low, the 5 splittings on the surface 0.29 eV (31%) too low and the 3 recombinations 0.28 eV (22%) too high. In rev-vdW-DF2, 29 differences between them of over 0.2 eV (0.87 on average) were 58% off, and 86% had the right sign. So rev-vdW-DF2 missed our pass mark (0.2 eV and 25%, with differences under 50% off and 85% right in sign). RPBE met it. Trends between faces are barely tested. No measured case had a halogen, a precursor or a large ligand, or was on Mo or a silicide.", "That check is of clean faces. Among spectators only two values were checked, water's binding among O on Ru and CO's barrier to burning among O on Rh (with 0.44 of a layer, against the measured 0.5), and the mean absolute error was 0.18 eV (20% of the mean size) in rev-vdW-DF2, 0.33 (37%) in r²SCAN+rVV10, 0.18 (21%) in optB88-vdW and 0.27 (30%) in RPBE. These are too few for a pass.", "A lower arrangement may exist. A fragment that is no step's reactant has seldom had such a start.", "Of 161 random states and tops on covered faces, a search twice as long from another seed found one lower by over 0.1 eV for 29 (18%), by 1.12 eV at most, and only a higher one for 25. It found one for 1 of the 2 that had none.", "In 14 random cases with no spin in the narrower cells, VASP's r²SCAN+rVV10 gave the saddles' heights over their two ends within 0.008 eV of this program's on average (1.0% of their mean size), and 0.04 eV at worst."], "outcome": "The top is a saddle that was converged on DFT's forces, with a negative curvature along its mode. DFT relaxations from its two sides gave the structures before and after it. Those could stop at 0.05 eV/Å, so either may be a shelf and no true minimum.", "top_above_the_reactants_eV": {"covered": {"r²SCAN+rVV10": 0.61, "optB88-vdW": 0.72, "RPBE": 1.0}}, "top_above_the_free_molecule_eV": {"covered": {"r²SCAN+rVV10": 0.34, "optB88-vdW": 0.36, "RPBE": 1.15, "signs": "agree"}, "clean": {"r²SCAN+rVV10": -0.36, "optB88-vdW": -0.3, "RPBE": 0.18}}, "top_above_the_products_eV": {"covered": {"r²SCAN+rVV10": 1.23, "optB88-vdW": 1.23, "RPBE": 1.49}, "clean": {"r²SCAN+rVV10": 0.37, "optB88-vdW": 0.3, "RPBE": 0.28}}, "reaction_energy_eV": {"covered": {"rev-vdW-DF2": -0.49, "optB88-vdW": -0.51, "RPBE": -0.49, "signs": "agree"}}, "rise_of_the_top_from_the_clean_face_eV": {"r²SCAN+rVV10": 0.71, "optB88-vdW": 0.65, "RPBE": 0.97, "signs": "agree"}, "rates": {"about": "By transition-state theory, at kT/h over the highest in free energy of the top and the two sides, with no tunnelling, diffusion or count of equivalent paths. Where two fragments meet, a constant is per site, and is to be multiplied by both coverages. The adsorbate's atoms vibrate harmonically on a rigid slab, with imaginary modes and those under 50 cm⁻¹ raised to that, which understates the entropy of what is loosely bound. They leave out the layer's own vibrations and the entropy of its arrangements.", "°C": [200, 300, 400], "forward": {"rev-vdW-DF2_zero_point_change_to_the_top_eV": -0.03, "rev-vdW-DF2_prefactor_over_the_top_at_300_°C_per_s": "8.8e+10", "log10_rate_constant_per_s": {"rev-vdW-DF2": [5.3, 6.2, 6.9], "r²SCAN+rVV10": [4.8, 5.9, 6.6], "optB88-vdW": [3.7, 4.9, 5.8], "RPBE": [0.6, 2.4, 3.6], "range": [4.7, 3.8, 3.3], "range_without_RPBE": [1.6, 1.3, 1.1]}}, "backward": {"rev-vdW-DF2_zero_point_change_to_the_top_eV": -0.04, "rev-vdW-DF2_prefactor_over_the_top_at_300_°C_per_s": "2.1e+12", "log10_rate_constant_per_s": {"rev-vdW-DF2": [1.4, 3.3, 4.7], "r²SCAN+rVV10": [-0.4, 1.8, 3.4], "optB88-vdW": [-0.4, 1.9, 3.4], "RPBE": [-3.1, -0.4, 1.5], "range": [4.5, 3.7, 3.2], "range_without_RPBE": [1.8, 1.5, 1.3]}}, "from_the_gas": {"about": "Of an ideal gas that is trapped at every collision, and then either leaves or takes this step, on 15 sites a nm². It assumes a free way to where the path begins, which may be a ready hole in the layer, so the real chance may be orders of magnitude lower.", "collisions_per_site_and_s_at_10_Pa": [14000.0, 13000.0, 12000.0], "log10_chance_per_collision_if_the_way_in_is_free": {"rev-vdW-DF2": [-6.1, -5.5, -5.0], "r²SCAN+rVV10": [-6.7, -5.9, -5.4], "optB88-vdW": [-6.8, -6.1, -5.5], "RPBE": [-15.3, -13.0, -11.4], "range": [9.2, 7.5, 6.4], "range_without_RPBE": [0.7, 0.6, 0.5]}}}, "in_rev-vdW-DF2": {"apart": {"SiH4*": "it lies clear of the slab", "H*": "H to 1 Si and 1 Ti", "SiH3*": "Si to 1 Si"}, "along_the_path": {"before": {"eV_against_the_top_on_the_structures_mesh": -0.16, "parting_Si1–H4_Å": 1.55, "bonded": "H to 1 Ti"}, "top": {"eV_against_the_top_on_the_structures_mesh": 0.0, "parting_Si1–H4_Å": 2.24, "bonded": "Si to 1 Si and 1 Ti; H to 1 Si and 1 Ti"}, "after": {"eV_against_the_top_on_the_structures_mesh": -0.32, "parting_Si1–H4_Å": 3.31, "bonded": "Si to 2 Si and 1 Ti; H to 2 Ti"}}, "at_the_top": {"bonds_to_the_slab_Å": {"Si1–Ti(s)": [2.82], "Si1–Si(s)": [2.83], "H4–Si(s)": [1.69], "H4–Ti(s)": [1.85]}, "own_bonds_Å": {"Si1–H2": 1.5, "Si1–H3": 1.49, "Si1–H5": 1.5}, "bader_charge_e": -0.59, "bader_charges_e": {"Si1": 1.89, "H2": -0.65, "H4": -0.58}, "work_function_eV": {"the_layer_alone": 5.39, "with_it": 5.35}, "wavenumbers_cm-1": "438i 107 123 194 334 491 524 848 894 940 1152 1336 2098 2121 2140", "to_the_nearest_spectators_Å": ["H4–Cl(l) 2.92", "H2–Cl(l) 3.13", "H4–Cl(l) 3.28"], "structure_Å": "Si1 0.00 0.00 1.46; H2 1.47 0.21 1.66; H3 -0.26 -1.37 2.00; H4 -0.03 -1.34 -0.33; H5 -0.71 1.00 2.31; Ti(s) -0.72 0.10 -1.26; Si(s) 0.63 1.99 -0.45; Si(s) 1.38 -1.39 -1.24; Cl(l) -1.78 -3.62 0.21; Cl(l) 3.73 -1.95 1.88; Cl(l) 1.28 -4.12 0.81"}}, "notes": ["The clean face's top is no saddle.", "The two faces' tops are bound in unlike ways, so their difference includes a change of path.", "In RPBE the reactant lies above the free molecule at this structure, so barriers and rates from that state mean little there."], "doubts": ["The barrier to getting through the layer from the gas has no estimate here, and may be what limits this step.", "Some of these results are doubtful; see the notes after them."], "notes_on_the_results": {"doubts": ["SiH4*, with the layer, moves an atom of the slab by about 1.8 Å, so it doesn't simply lie on the face as that was cut.", "H*, with the layer, moves an atom of the slab by about 1.63 Å, so it doesn't simply lie on the face as that was cut.", "SiH3*, with the layer, moves an atom of the slab by about 1.42 Å, so it doesn't simply lie on the face as that was cut.", "In rev-vdW-DF2 2 of 5 starts of SiH3* didn't stay as they were. The lowest of those moved an atom of the surface by 1.9 Å, 0.04 eV below the given state, which may be short-lived.", "The top, with the layer, moves an atom of the slab by about 1.67 Å, so it doesn't simply lie on the face as that was cut."]}, "run_times": ["a search for a fragment's layers with the learned potential PET-MAD (96 atoms): 2,036 s on 16 vCPUs (AMD EPYC).", "anneals by molecular dynamics, and relaxations with a learned potential, and not DFT (82 atoms): 142 s on one shared H100.", "relaxations with a learned potential, and not DFT (82 atoms): 2 s on one shared H100.", "rev-vdW-DF2 relaxation of a slab in our DFT code, 5 runs (82 atoms): 51 to 159 s each on 16 vCPUs (AMD EPYC).", "rev-vdW-DF2 single point on a slab in our DFT code, with a search for lower electronic states, 3 runs (82 to 87 atoms): 47 to 359 s each on 16 vCPUs (AMD EPYC, Intel Xeon).", "a search for a fragment's poses with the learned potential PET-MAD (77 atoms): 201 s on 16 vCPUs (AMD EPYC).", "a search for a step's saddles with the learned potential PET-MAD, 2 runs (77 to 87 atoms): 1,194 to 1,545 s each on 16 vCPUs (AMD EPYC).", "a search for a fragment's poses among spectators with the learned potential PET-MAD (87 atoms): 303 s on 16 vCPUs (AMD EPYC).", "rev-vdW-DF2 search for a saddle and its ends in our DFT code, with the learned potential PET-MAD choosing the steps (87 atoms): 510 s on 16 vCPUs (AMD EPYC).", "r²SCAN+rVV10 single point on a slab in our DFT code, with a search for lower electronic states, 2 runs (82 to 87 atoms): 129 to 152 s each on 16 vCPUs (AMD EPYC).", "optB88-vdW single point on a slab in our DFT code, with a search for lower electronic states, 2 runs (82 to 87 atoms): 43 to 47 s each on 16 vCPUs (AMD EPYC).", "RPBE single point on a slab in our DFT code, with a search for lower electronic states, 2 runs (82 to 87 atoms): 29 to 38 s each on 16 vCPUs (AMD EPYC).", "rev-vdW-DF2 force constants of an adsorbate by finite differences in our DFT code (87 atoms): 390 s on 16 vCPUs (AMD EPYC)."]}